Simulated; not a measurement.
{"formula": "Sn2TeSe", "space_group": "R3m", "property": "one free layer's structure and bands, and the energy to peel it off the crystal", "method": {"name": "r²SCAN+rVV10", "program": "dft", "known_error": "In our tests its exfoliation energies lay within the wide scatter of measurements for three crystals and 35% under the one measurement for a fourth, the gaps of 11 monolayers were on average a fifth narrower than tunnelling spectra give on a substrate (which itself narrows them), and the ionisation energies of three dichalcogenides were within 0.15 eV of the usual values on a substrate, so that with the narrow gaps their affinities came out 0.4 to 0.6 eV too large, while wide-gap BN's ionisation energy was 1.5 eV too small."}, "notes": ["Energies are for each Å² that the layer has in the crystal.", "A layer's two faces differ, and the crystal's layers all point one way, so the free layer's energy includes that of the field across it, which the crystal lacks.", "The layer is polar, so its ionisation energies and affinities are for its lower face and then its upper one, by the heights in its structure.", "The layer's values leave out spin–orbit coupling, which can narrow a gap by several tenths of an eV, and move its edges, where they have Te states.", "The layer was relaxed with about 14 Å of vacuum between its images, keeping its symmetry, and wasn't tested for distortions or unstable vibrations. Its cell is converged to about 0.3% by its stress, with any steps made between relaxations in fixed cells.", "The space group and the ground state are the bulk crystal's, as are the sizes of the errors in the later notes, though their warnings about the method hold for the layer too."], "caution": "Some of these results are doubtful; see the notes after them.", "values": {"exfoliation_energy_meV_per_Å2": 28.0, "exfoliation_energy_meV_per_atom": 107, "exfoliation_energy_without_relaxing_the_layer_meV_per_Å2": 35.4, "exfoliation_energy_from_a_better_stacking_meV_per_Å2": 37.7, "layer_band_gap_eV": 0.98, "layer_gap_is_direct": false, "layer_least_direct_gap_eV": 1.12, "layer_valence_top_at": "Γ", "layer_conduction_bottom_at": "a point 0.8 of the way from Γ to M", "layer_ionisation_energy_eV": [4.27, 5.46], "layer_electron_affinity_eV": [3.29, 4.47], "layer_step_in_vacuum_level_eV": 1.19, "layer_magnetic_order": "none", "layer_thickness_between_outermost_nuclei_Å": 6.4, "layer_strain_when_freed_percent": -4.4, "layer_spacing_in_the_crystal_Å": 8.17, "shortest_contact_between_layers_Å": 3.65}, "structure": {"free_layer": {"layer_group_in_its_standard_setting": "p3m1", "cell": {"a": 4.017, "b": 4.017, "gamma": 120.0}, "columns": ["element", "x", "y", "height_Å"], "atoms": [["Sn", 0.3333, 0.6667, -3.2], ["Sn", 0.0, 0.0, 1.483], ["Te", 0.3333, 0.6667, 3.2], ["Se", 0.6667, 0.3333, -1.715]], "relaxed_in": "r²SCAN+rVV10"}, "bulk_crystal": {"cell": {"a": 4.202, "c": 24.507}, "sites": [["Sn", "3a", 0, 0, 0], ["Sn", "3a", 0, 0, 0.1809], ["Te", "3a", 0, 0, 0.4027], ["Se", "3a", 0, 0, 0.5747]], "relaxed_in": "r²SCAN+rVV10", "starting_structure": "a calculated one from the Alexandria database"}}, "ground_state": {"method": "r²SCAN+rVV10", "program": "dft", "energy_above_hull_meV_per_atom": 86, "magnetic_order": "none"}, "notes_on_the_results": {"notes": ["By an estimate from runs of rigid layers, the crystal would gain 9.7 meV/Å² by sliding its layers to another stacking.", "Where the edges lie is less sure than the gap, since other valleys may come close.", "The layer's gap in HSE06 isn't given, since that is set up only for a layer with a gap of its own whose two faces' vacuum levels differ by under 0.5 eV.", "In the DFT code's r²SCAN+rVV10, with no dipole correction, the layer's gap is 0.74 eV with spin–orbit coupling and 1.03 eV without. Without the dipole correction, the field of the layer's images can move both these results, so neither can be set against the 0.98 eV that it has with that correction.", "The gap with spin–orbit coupling isn't given as a value, since its run lacks a dipole correction.", "The shortest contact between the crystal's layers is Sn–Te, which may be partly a chemical bond, unlike those in the van der Waals crystals of our tests.", "The remaining notes are on the crystal's structure and ground state.", "Another structure of this formula, one from Alexandria in space group R-3m, lies 54 meV per atom below the crystal.", "The ground state's bands, in r²SCAN+rVV10, touch or overlap only slightly, and that functional can close a real gap."]}, "run_times": {"this_property": ["r²SCAN+rVV10 single point, 8 runs (4 atoms): from 6 s (25 k-points, cell with vacuum) to 46 s (1,352 k-points) on 4 vCPUs (AMD EPYC), summing to 3.6 min.", "r²SCAN+rVV10 single point (4 atoms, 1,352 k-points): 25 s on 16 vCPUs (AMD EPYC).", "r²SCAN+rVV10 relaxation in a fixed cell, 6 runs (4 atoms, 169 k-points, cell with vacuum): from 14 s (4 steps) to 22 s (7 steps) on 4 vCPUs (AMD EPYC), summing to 1.9 min.", "r²SCAN+rVV10 single point with band energies, 4 runs (4 atoms, cell with vacuum): from 11 s (64 k-points, bands at 29 k-points) to 16 s (64 k-points, bands at 60 k-points) on 4 vCPUs (AMD EPYC), summing to 54 s.", "r²SCAN+rVV10+SOC single point with band energies (4 atoms, 25 k-points, bands at 11 k-points, cell with vacuum): 13 s on 4 vCPUs (AMD EPYC).", "r²SCAN+rVV10+SOC single point with band energies (4 atoms, 25 k-points, with a search for the band edges over many further k-points, cell with vacuum): 6 s on 16 vCPUs (AMD EPYC).", "Together these used 35 vCPU-minutes."]}}